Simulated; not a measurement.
{"formula": "Rb3V5O14", "space_group": "P31m", "property": "elastic stiffness", "method": {"name": "r²SCAN, from the stresses under strains of about 1% with the atoms relaxed, at 0 K", "program": "dft", "known_error": "In our tests of r²SCAN on semiconductors and insulators without moments, the bulk modulus was typically 6% from the measured one (167 crystals), and the shear modulus 4%, mostly too high (57)."}, "notes": ["The constants are the independent ones, in Voigt's notation, with x along a and y in the plane of a and b.", "The first three moduli are a polycrystal's, as Hill's means of Reuss's and Voigt's bounds, and they give the sound speeds and the Debye temperature. The hydrostatic bulk modulus is a single crystal's, in the limit of zero pressure. The minimum conductivity is Cahill's estimate of what vibrations alone would carry in the same solid fully disordered, at high temperature, and isn't the crystal's.", "An elastically stable crystal can still have unstable vibrations.", "The remaining notes are on the crystal's structure and ground state.", "In our tests on thirteen oxides of pentavalent V, the gap in r²SCAN was from 13% narrower than the measured one to 30% wider, and more often wider."], "caution": "Some of these results are doubtful; see the notes after them.", "values": {"bulk_modulus_GPa": 41.6, "shear_modulus_GPa": 22.0, "young_modulus_GPa": 56.1, "poisson_ratio": 0.28, "elastically_stable": true, "elastic_constants_GPa": {"C11": 132, "C12": 70.3, "C13": 21.6, "C33": 26.0, "C44": 17.4, "C15": -1.0}, "density_g_per_cm3": 3.5, "hydrostatic_bulk_modulus_GPa": 25.8, "bulk_modulus_bounds_GPa": [25.8, 57.4], "shear_modulus_bounds_GPa": [19.2, 24.8], "universal_anisotropy_index": 2.7, "bulk_over_shear_modulus": 1.89, "young_moduli_along_x_y_z_GPa": [89.4, 89.4, 21.4], "linear_compressibilities_along_x_y_z_per_TPa": [1.02, 1.02, 36.8], "longitudinal_sound_speed_km_per_s": 4.5, "transverse_sound_speed_km_per_s": 2.51, "mean_sound_speed_km_per_s": 2.79, "debye_temperature_K": 331, "minimum_lattice_thermal_conductivity_W_per_m_K": 0.84}, "structure": {"cell": {"a": 8.657, "c": 5.373}, "sites": [["Rb", "3c", 0.3855, 0, 0], ["V", "2b", "1/3", "2/3", 0.4774], ["V", "3c", 0.7701, 0, 0.4939], ["O", "2b", "1/3", "2/3", 0.7801], ["O", "3c", 0.1676, 0, 0.4336], ["O", "3c", 0.7461, 0, 0.789], ["O", "6d", 0.1688, 0.7081, 0.3667]], "relaxed_in": "r²SCAN", "starting_structure": "a measured one from the Crystallography Open Database"}, "ground_state": {"method": "r²SCAN", "program": "dft", "energy_above_hull_meV_per_atom": 0, "magnetic_order": "none"}, "notes_on_the_results": {"notes": ["The crystal is so anisotropic that its polycrystal's bulk modulus, and what follows from that, is only a rough guide."]}, "run_times": {"this_property": ["r²SCAN relaxation in a fixed cell for the elastic constants, 5 runs (22 atoms, 81 k-points): from 15 s (2 steps) to 56 s (7 steps) on 16 vCPUs (AMD EPYC), summing to 3.2 min."]}}